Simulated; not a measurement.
{"formula": "ScSb3Te6", "space_group": "R-3m", "property": "core-level shift in X-ray photoemission", "of": {"line": "Te 3d", "reference": "NiTe₂, in space group 164"}, "method": {"name": "r²SCAN without spin–orbit coupling, with a core electron taken out of one atom in a supercell of 80 atoms, and the valence electrons relaxed (ΔSCF). Our own script subtracts the reference crystal's result", "program": "VASP 6.6.1, with our DFT code and pydefect 0.10.1 for a charged supercell's images", "known_error": "In our tests on 31 lines of mostly covalent crystals with a gap and no oxygen or halogen, it missed the measured shifts by 0.3 eV on average, usually too high, and by about 0.9 in diamond, AlN and ZnS, while in ionic oxides most shifts were about 1 eV too high."}, "notes": ["The hole leaves the supercell charged. The screening part includes a correction of +0.07 eV for its periodic images, with the electrons' permittivity of 13.6 to 25.1 that our DFT code gives in r²SCAN.", "Counted from the valence band's top, as the known error's measurements of such crystals are too, a shift tells as much of that top as of the atom's charge. Counted from the Fermi level, as most spectra are, the line would lie higher by up to that top's real distance from the conduction band. The top is r²SCAN's, whose error differs between kinds of state, so a small shift between two crystals with unlike tops may be the functional's.", "If the valence band's top is mainly of the p states of Te, spin–orbit coupling would raise it, and the shift with it, by tenths of an eV.", "The sites of Te are numbered as the structure lists them, and a value without a site is the mean over its atoms.", "A positive shift is a higher binding energy than the reference's. The initial-state part is from the level's depth in the ground state, and the screening part is positive where the hole is screened less well than in the reference. Satellites, vibrations and surfaces are left out.", "The level's depth is from the crystal's own cell, and the screening part from two runs of the supercell with the same settings, with the hole and without. There the hole's atom is a species of its own, and the others may have softer PAW files.", "The reference was calculated at its measured structure.", "The remaining notes are on the crystal's structure and ground state.", "Without spin–orbit coupling, a narrow gap in r²SCAN+rVV10 of a compound of Sb, Te, Hg or Tl can be too wide as well as too narrow."], "structure": {"cell": {"a": 8.486, "c": 31.159}, "sites": [["Sc", "6c", 0, 0, 0.3897], ["Sb", "18h", 0.166, 0.834, 0.9348], ["Te", "3a", 0, 0, 0], ["Te", "6c", 0, 0, 0.2133], ["Te", "9e", 0.5, 0, 0], ["Te", "18h", 0.1575, 0.8425, 0.5524]], "relaxed_in": "r²SCAN+rVV10", "starting_structure": "an ordered model of a disordered alloy, made by putting other elements into a structure from the Materials Project or the Crystallography Open Database and relaxing it with the learned potential PET-OMat"}, "values": {"binding_energy_from_the_valence_band_top_eV": 572.14, "binding_energy_shift_eV": -0.48, "initial_state_part_eV": -0.92, "screening_part_eV": 0.44, "binding_energy_from_the_valence_band_top_by_site_eV": {"Te1": 572.0, "Te2": 572.17, "Te3": 572.17, "Te4": 572.14}, "binding_energy_shift_by_site_eV": {"Te1": -0.62, "Te2": -0.45, "Te3": -0.45, "Te4": -0.48}, "initial_state_part_by_site_eV": {"Te1": -0.98, "Te2": -0.7, "Te3": -0.99, "Te4": -0.95}, "screening_part_by_site_eV": {"Te1": 0.35, "Te2": 0.25, "Te3": 0.54, "Te4": 0.47}, "counted_from": "the valence band's top", "reference_counted_from": "the Fermi level"}, "ground_state": {"method": "r²SCAN+rVV10", "program": "our DFT code", "energy_above_hull_meV_per_atom": 8, "magnetic_order": "none"}, "run_times": {"this_property": ["Our DFT code, r²SCAN DFPT permittivity and Born charges with their ground state (20 atoms, 108 k-points, 256-point k-mesh for the density and further k-points of its own for the field's response): 7.6 min on 16 vCPUs (AMD EPYC).", "pydefect, image-charge correction: 2 s on 4 vCPUs (AMD EPYC).", "Its runs, timed or not, include those on its reference."]}}